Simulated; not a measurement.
{"formula": "La2RuZn2", "space_group": "C2/m", "property": "magnetic ground state among collinear orders", "method": {"name": "r²SCAN", "program": "dft", "known_error": "On metals with no moment on V to Ni or in an f shell in our tests, it told rightly whether a magnet has a net moment or is an antiferromagnet in 4 of 7, gave moments to 7 of 18 that have no magnetic order, and made weak magnets' moments several times too large. Its competing phases and elements may have used any of our builds. Put on one zero, their energies agreed within 0.13 meV per atom in nine of ten, but about one magnetic run in fifty ended in another state."}, "structure": {"cell": {"a": 11.505, "b": 3.922, "c": 12.166, "beta": 117.73}, "sites": [["La", "4i", 0.0817, 0, 0.3587], ["La", "4i", 0.2146, 0, 0.1236], ["Ru", "4i", 0.2754, 0, 0.7], ["Zn", "4i", 0.3825, 0, 0.4124], ["Zn", "4i", 0.4935, 0, 0.1114]], "relaxed_in": "r²SCAN", "starting_structure": "a calculated one from the Alexandria database"}, "values": {"magnetic_order": "none", "kind_of_order_is_decided_in_this_method": true, "net_moment_μB_per_formula_unit": 0.0}, "ground_state": {"method": "r²SCAN", "program": "dft", "energy_above_hull_meV_per_atom": 48}, "notes_on_the_results": {"notes": ["No lower state came from starting with parallel spins."]}}